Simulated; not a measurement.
{"formula": "V6Mo5Sn", "space_group": "Immm", "property": "electric field gradients and quadrupole couplings", "method": {"name": "r²SCAN", "program": "dft", "known_error": "In our tests on 74 crystals, 83 quadrupole couplings of various elements lay typically 10% from the measured ones, and within 25% four times in five, though small ones can be far off."}, "notes": ["The gradients are for atoms at rest. Vzz is the tensor's principal value of largest size. A coupling is the size of eQVzz/h, for the isotope's tabulated quadrupole moment Q (Stone, IAEA, INDC(NDS)-0833, 2021). A site's number counts its element's sites in the structure's order.", "Spin–orbit coupling is left out, which can move the gradients at and beside Sn. In our tests it moved some heavy elements' by next to nothing, and Bi's in Bi₂Se₃ by over half."], "caution": "Some of these results are doubtful; see the notes after them.", "values": {"sites": {"V1": {"Vzz_1e21_V_per_m2": 2.35, "asymmetry": 0.66, "Vzz_axis": "along a", "isotope": "51V", "quadrupole_coupling_size_MHz": 2.95, "highest_NQR_line_MHz": 0.603}, "V2": {"Vzz_1e21_V_per_m2": 2.33, "asymmetry": 0.39, "Vzz_axis": "along its bonds to Mo and Sn", "isotope": "51V", "quadrupole_coupling_size_MHz": 2.93, "highest_NQR_line_MHz": 0.618}, "Mo1": {"Vzz_1e21_V_per_m2": 11.7, "asymmetry": 0.02, "isotope": "95Mo", "quadrupole_coupling_size_MHz": 6.21, "highest_NQR_line_MHz": 1.86}, "Mo2": {"Vzz_1e21_V_per_m2": null}, "Mo3": {"Vzz_1e21_V_per_m2": -4.61, "asymmetry": 0.33, "isotope": "95Mo", "quadrupole_coupling_size_MHz": 2.45, "highest_NQR_line_MHz": 0.72}, "Sn": {"Vzz_1e21_V_per_m2": 2.92, "asymmetry": 0.15}}}, "structure": {"cell": {"a": 4.353, "b": 6.198, "c": 13.088}, "sites": [["V", "4g", 0, 0.2295, 0], ["V", "8l", 0, 0.257, 0.3279], ["Mo", "2b", 0, 0.5, 0.5], ["Mo", "4i", 0, 0, 0.169], ["Mo", "4j", 0.5, 0, 0.3387], ["Sn", "2c", 0.5, 0.5, 0]], "relaxed_in": "r²SCAN", "starting_structure": "a guess, made by putting other elements into another crystal's structure, and relaxing or resizing it with learned potentials"}, "ground_state": {"method": "r²SCAN", "program": "dft", "energy_above_hull_meV_per_atom": 26, "magnetic_order": "none"}, "notes_on_the_results": {"notes": ["In 10²¹ V/m², Vzz comes out as −0.29 (asymmetry 0.70) at Mo2. That isn't given as a value, since it changes much with the k-points.", "By Löwdin's projections, V1's d orbitals hold 3.97 electrons, and dxy + dx²−y² − (dxz + dyz)/2 − dz² is +0.08, with z along the axis of Vzz; V2's d orbitals hold 3.90 electrons, and dxy + dx²−y² − (dxz + dyz)/2 − dz² is +0.09, with z along the axis of Vzz. These counts move charge from anions to cations, so they compare only between sites with like neighbours, and to about 0.03 electron. A positive imbalance makes Vzz more positive, but uneven p orbitals, which aren't counted, often outweigh it.", "At Mo1, Mo3 and Sn, a coarser mesh of k-points may change the gradient by up to a quarter, or by 0.04 × 10²¹ V/m² where it is small."]}, "run_times": {"this_property": ["r²SCAN single point with electric field gradients (12 atoms, 1,125 k-points): 20 s on 16 vCPUs (AMD EPYC).", "r²SCAN single point with electric field gradients (12 atoms, 480 k-points): 34 s on 4 vCPUs (AMD EPYC).", "r²SCAN single point (12 atoms, 480 k-points): 47 s on 4 vCPUs (AMD EPYC).", "Together these used 11 vCPU-minutes."]}}